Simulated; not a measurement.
{"formula": "Mn5SnO12", "space_group": "C2/m", "property": "magnetic ordering temperature, exchange couplings and magnons", "method": {"name": "r²SCAN+U+rVV10 (U = 1.7 eV on Mn) fit to collinear orders' energies, with a classical Monte Carlo", "program": "The DFT code and UppASD 6.0.2", "known_error": "On oxides and fluorides with a U it was mostly too low, and came within a quarter of the measured ordering temperature for 7 of 9 in our first test but only 1 of 11 in a second, where it gave 0.1 to 2 times the measured one, and it was far too high for a ferromagnetic iodide."}, "notes": ["These values belong to the calculated collinear order, which may well not be the real one, and another order would have others.", "The couplings are from the energies of collinear orders, with the relaxed crystal held. 25 runs were made, in cells of up to 36 atoms. The k-meshes have 24 to 48 points.", "The Curie–Weiss temperature is much rougher than an ordering temperature, and can have the wrong sign where couplings compete.", "A coupling's neighbours are the number of such pairs that an atom of its first site has, on average.", "With the same couplings, quantum spins S would have mean-field and Curie–Weiss temperatures (S + 1)/S times as large as these classical ones.", "With a U the couplings and magnons may still be too strong. Classical spins order too low, which can hide that in the temperature.", "An element's sites are numbered as they come in the structure.", "The values leave out spin–orbit coupling.", "The remaining notes are on the crystal's structure and ground state.", "In our tests on oxides, the gap in r²SCAN with a U missed measured ones by 0.5 eV on average, and was about as often too wide as too narrow.", "r²SCAN+U+rVV10 can choose the wrong magnetic order, or give one to a crystal that really has none."], "caution": "Some of these results are doubtful; see the notes after them.", "values": {"curie_temperature_K": null, "mean_field_temperature_K": null, "curie_weiss_temperature_K": 157, "model_keeps_the_order": null, "magnon_bandwidth_meV": null, "mean_spins_with_what_they_induce_μB": {"Mn1": 3.0, "Mn2": 3.0, "Mn3": 3.0}, "chief_couplings": [{"pair": "Mn1–Mn2", "distance_Å": 2.93, "neighbours": 4, "J_meV": 9.1}, {"pair": "Mn1–Mn2", "distance_Å": 2.93, "neighbours": 2, "J_meV": 5.7}, {"pair": "Mn2–Mn2", "distance_Å": 2.93, "neighbours": 2, "J_meV": 8.2}, {"pair": "Mn2–Mn2", "distance_Å": 2.93, "neighbours": 1, "J_meV": 4.8}, {"pair": "Mn3–Mn3", "distance_Å": 2.93, "neighbours": 1, "J_meV": 14.5}, {"pair": "Mn3–Mn3", "distance_Å": 2.93, "neighbours": 2, "J_meV": 10.6}, {"pair": "Mn3–Mn3", "distance_Å": 5.07, "neighbours": 2, "J_meV": -5.9}, {"pair": "Mn1–Mn1", "distance_Å": 5.07, "neighbours": 2, "J_meV": 8.5}]}, "structure": {"cell": {"a": 5.066, "b": 8.775, "c": 8.939, "beta": 100.89}, "sites": [["Mn", "2a", 0, 0, 0], ["Mn", "4g", 0, 0.3331, 0], ["Mn", "4h", 0, 0.1667, 0.5], ["Sn", "2d", 0, 0.5, 0.5], ["O", "4i", 0.1824, 0, 0.6121], ["O", "4i", 0.3687, 0, 0.1058], ["O", "8j", 0.1319, 0.1666, 0.8955], ["O", "8j", 0.2149, 0.3225, 0.6121]], "relaxed_in": "r²SCAN+U+rVV10 (U = 1.7 eV on Mn)", "starting_structure": "a calculated one from the Alexandria database"}, "ground_state": {"method": "r²SCAN+U+rVV10", "program": "dft", "energy_above_hull_meV_per_atom": 140, "magnetic_order": "ferromagnetic"}, "notes_on_the_results": {"notes": ["They are fitted to E = −Σ J e·e over pairs of unit vectors, so a positive J favours parallel spins. There are 16 couplings, out to 5.5 Å, which take in those of longer bonds. Of the couplings, 8 are too small to tell from none, and taken as none. The fit has no separate term for 2 bonds within that reach, the shortest at 5.54 Å, so their couplings are either missing or taken in by others. The fit misses the energies by 0.93 meV per spin, where those energies span 37 meV per spin. With only 7 of the couplings it misses by 1.7, so the others may be standing in for something else, and the results are rough.", "All of one atom's couplings add up to: Mn1 +64.7, Mn2 +45.1, Mn3 +24.0 meV.", "Cooled in UppASD, the model ends in a spiral or canted state, 1.4 meV per spin below this order. That gain is 6.5% of the cooled state's energy. In that state the Mn3–Mn3 pairs at 2.93 Å that are parallel in this order have a mean cosine of +0.63, and the Mn3–Mn3 pairs at 5.07 Å that are parallel in this order have a mean cosine of −0.60. The gain is under twice what the fit misses its own energies by, so it doesn't show which state is really lower.", "In a classical Monte Carlo (UppASD) the cooled state orders at 100 K, against 205 K in mean field. Since that state isn't the collinear order that was calculated, neither of its temperatures is given as a value. In one direction its order has next to no stiffness, since its layers or chains are hardly coupled or since couplings cancel, and a lone layer or chain of such spins never quite orders. So the Monte Carlo's figure is only an estimate: the temperature at which the order spreads across the finite sample that was simulated, or across one of its layers. Whether and where the real crystal orders would depend on its anisotropy and on quantum fluctuations, which are left out."]}, "run_times": {"this_property": ["r²SCAN+U+rVV10 single point, 7 runs (18 atoms, 48 k-points, spin-polarised): 16 to 24 s each on 4 vCPUs (AMD EPYC), summing to 2.3 min.", "r²SCAN+U+rVV10 single point, 18 runs (36 atoms, 24 k-points, spin-polarised): 11 to 29 s each on 16 vCPUs (AMD EPYC), summing to 4.6 min.", "UppASD, classical Heisenberg Monte Carlo temperature scan with the model's ground state (5 spins and 15 couplings per cell, supercells of some thousands of spins): 4.4 min on 16 vCPUs (AMD EPYC).", "Together these used 2.6 vCPU-hours."]}}